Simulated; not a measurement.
{"fragment": "CH3NCH", "formula": "C2H4N", "face": "W(110)", "about": "Part of a network of reactions for the thermal atomic layer deposition of W on itself. The slab was cut from the crystal at rev-vdW-DF2's lattice (a = 3.172 Å), and is 6.7 Å thick, with its lowest 50% of atoms held. In rev-vdW-DF2's tests of this slab with Cl, CO and an adatom, a finer k-mesh than the energies' moved an energy of adsorption by up to 0.04 eV (2.1%), a wider cell (where the site was the same) by 0.010 eV (0.5%), and more held layers by 0.02 eV (0.8%), where the percentages are of those energies' mean size.", "method": "Plane-wave PAW DFT. rev-vdW-DF2 made the structures and vibrations, from starts that learned potentials proposed, and r²SCAN+rVV10, optB88-vdW and RPBE are single points on those structures. optB88-vdW is close kin to rev-vdW-DF2, so their agreement shows little, and RPBE has no dispersion, so it binds large fragments too weakly. A star marks what is adsorbed. Each fragment is alone in its cell on a clean face, where a film that grows is crowded and rough. Energies are electronic, with no zero-point energy unless they say so. The slab is W64, with its lowest 32 atoms held, in a cell of 1.14 nm² by 22.5 Å, with a dipole correction. Its k-mesh is 3×3 for structures and 3×3 for energies, which are extrapolated from a Gaussian smearing of 0.2 eV. Each energy had a search for lower electronic states. rev-vdW-DF2's also tested for a magnet, and the other methods have spin only where it found one. Free molecules and solids were relaxed in rev-vdW-DF2 too, in cells and meshes of their own, and each method has one cutoff for them and the slab. Atoms count as bonded within 1.22 times the sum of their covalent radii plus 0.1 Å, and hollows of different stacking aren't told apart. Wavenumbers are with the slab held still, so by the reduced mass the stretch of a bond to one of its atoms is too low, by up to about half where that atom is much the lighter.", "search": "The learned potential PET-MAD relaxed 112 starts, which were made by docking it at random sites. It then tried 64 changes to the lowest. Another learned potential relaxed 144 more starts. DFT relaxed 3 of the proposed structures.", "known_errors": ["Against 9 binding energies of H, O and small molecules on Ru, Rh and Ir, derived from measurements, the mean absolute error was 0.33 eV (29% of the mean size) in rev-vdW-DF2, 0.49 (43%) in r²SCAN+rVV10, 0.33 (29%) in optB88-vdW and 0.29 (25%) in RPBE. In rev-vdW-DF2, all of them were too strong. RPBE's error is mostly that of NH₃ and two alkanes, which it binds too weakly or not at all. In rev-vdW-DF2, 7 differences between them of over 0.2 eV (0.61 on average) were 25% off, and 100% had the right sign. So rev-vdW-DF2 missed our pass mark (0.2 eV and 25%, with differences under 50% off and 85% right in sign). Trends between faces are barely tested. No measured case had a halogen, a precursor or a large ligand, or was on Mo or a compound.", "A random 75 early fragments were searched again, about three times as hard and from another seed. In rev-vdW-DF2 that found a state over 0.1 eV lower (3% of a mean formation energy) in 6 of them, by at most 0.8 eV. The larger ones among them had had about 50 to 65 starts on PET-MAD, where later ones have 112."], "first_starts_that_became_something_else_on_PET-MAD": {"CH3NC* + H*": 4}, "formation_energy_eV": {"reaction": "2 CH4(g) + NH3(g) → CH3NCH* + 3.5 H2(g)", "rev-vdW-DF2": 0.31, "r²SCAN+rVV10": 0.3, "optB88-vdW": 0.38, "RPBE": 1.49, "range": "1.19 eV, 192% of their mean size (0.08 eV without RPBE)", "signs": "agree"}, "in_rev-vdW-DF2": {"bonded": "C to 3 W; N to 3 W", "bonds_to_the_slab_Å": {"C1–W(s)": [2.16, 2.31, 2.31], "N3–W(s)": [2.16, 2.34, 2.34]}, "own_bonds_Å": {"C1–H2": 1.1, "C1–N3": 1.42, "N3–C4": 1.48, "C4–H5": 1.1, "C4–H6": 1.1, "C4–H7": 1.1}, "bader_charge_e": -1.07, "bader_charges_e": {"C1": -0.34, "H2": 0.06, "N3": -1.19, "C4": 0.29, "H5": 0.04, "H6": 0.04, "H7": 0.03}, "work_function_eV": {"clean": 5.02, "with_it": 4.34}, "d_band_centre_of_the_bonded_atoms_when_clean_eV": 0.0, "largest_move_of_a_slab_atom_Å": 0.08, "wavenumbers_cm-1": "75 159 184 250 286 337 380 611 765 879 1067 1079 1107 1217 1385 1420 1424 2925 2946 3009 3013", "structure_Å": "C1 0.00 0.00 1.53; H2 0.36 -0.25 2.55; N3 -1.16 0.82 1.56; C4 -1.66 1.17 2.92; H5 -0.87 1.72 3.46; H6 -1.92 0.24 3.45; H7 -2.55 1.80 2.83; W(s) -1.51 -0.94 0.06; W(s) 1.26 -0.89 0.03; W(s) 0.38 1.74 0.06; W(s) -2.41 1.70 0.03"}, "run_times": ["a search for a fragment's poses with the learned potential PET-MAD (71 atoms): 314 s on 16 vCPUs (AMD EPYC).", "relaxations with a learned potential, and not DFT (71 atoms): 22 s on one shared H100.", "rev-vdW-DF2 relaxation of a slab, 4 runs (64 to 71 atoms): 78 to 414 s each on 16 vCPUs (AMD EPYC, Intel Xeon).", "rev-vdW-DF2 single point on a slab, with a search for lower electronic states, 3 runs (64 to 71 atoms): 35 to 345 s each on 16 vCPUs (AMD EPYC).", "r²SCAN+rVV10 single point on a slab, with a search for lower electronic states, 2 runs (64 to 71 atoms): 135 to 196 s each on 16 vCPUs (AMD EPYC, Intel Xeon).", "optB88-vdW single point on a slab, with a search for lower electronic states, 2 runs (64 to 71 atoms): 56 to 75 s each on 16 vCPUs (AMD EPYC).", "RPBE single point on a slab, with a search for lower electronic states, 2 runs (64 to 71 atoms): 36 to 49 s each on 16 vCPUs (AMD EPYC).", "rev-vdW-DF2 force constants of an adsorbate by finite differences in the DFT code, 2 runs (71 atoms): 1,257 to 1,397 s each on 16 vCPUs (Intel Xeon)."]}